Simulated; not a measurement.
{"formula": "Ba3Tb2P4S16", "space_group": "Pbcn", "property": "relaxed structure and ground state", "method": {"name": "optB86b-vdW", "program": "VASP 6.6.1", "in_general": "The crystal is relaxed with density functional theory in VASP, a plane-wave PAW code, using optB86b-vdW, a nonlocal van der Waals functional, with spin. DFT starts from a learned potential's guess (PET-MAD or PET-OMat) where that lies near the starting structure, and from the starting structure too where the guess goes far. A few collinear magnetic orders are tried wherever a moment survives, and the relaxation keeps the starting symmetry unless such an order lowers it. All this is at 0 K, for perfectly ordered crystals, without zero-point energy, spin–orbit coupling or a Hubbard U. VASP gives the energies, forces and stresses, and our own optimiser moves the atoms and the cell, with the stress corrected for the finite cutoff.", "caveats": ["Holding 4f in the core can leave false steps in formation energy against La and Lu, which keep it in the valence. We haven't measured them in optB86b-vdW. A frozen 4f shell overstates the lanthanides' contraction. In our r²SCAN tests against measured cells, insulators' volumes were typically 2% too large with Pr or Nd and 1 to 2% too small with Dy to Tm, against 0.5% too large with Y, La or Lu.", "Our PAW files hold the 4f electrons of Tb in the core, as those of a trivalent ion, so its 4f moments and levels are left out unless a method treats that shell by name."]}, "notes": ["Tb is calculated as trivalent, with its 4f electrons held in the core, so their moment and levels are left out.", "Holding 4f in the core can leave false steps in formation energy against La and Lu, which keep it in the valence. We haven't measured them in optB86b-vdW. A frozen 4f shell overstates the lanthanides' contraction. In our r²SCAN tests against measured cells, insulators' volumes were typically 2% too large with Pr or Nd and 1 to 2% too small with Dy to Tm, against 0.5% too large with Y, La or Lu."], "values": {"volume_Å3_per_atom": 24.55, "density_g_per_cm3": 3.7, "formation_energy_eV_per_atom": -1.26, "band_gap_eV": 2.25, "least_direct_gap_eV": 2.25, "magnetic_order_without_4f_moments": "none"}, "structure": {"cell": {"a": 19.041, "b": 10.231, "c": 12.601}, "sites": [["Ba", "4c", 0, 0.1189, 0.25], ["Ba", "8d", 0.2282, 0.2143, 0.6131], ["Tb", "8d", 0.0739, 0.371, 0.8877], ["P", "8d", 0.1035, 0.4954, 0.1398], ["P", "8d", 0.1308, 0.0575, 0.9534], ["S", "8d", 0.0154, 0.3864, 0.0997], ["S", "8d", 0.0304, 0.1169, 0.9153], ["S", "8d", 0.0692, 0.3165, 0.6688], ["S", "8d", 0.1465, 0.066, 0.1169], ["S", "8d", 0.1498, 0.1242, 0.3957], ["S", "8d", 0.1539, 0.4335, 0.2713], ["S", "8d", 0.1703, 0.4947, 0.5134], ["S", "8d", 0.1935, 0.205, 0.8879]], "relaxed_in": "optB86b-vdW", "starting_structure": "a measured one from the Crystallography Open Database", "before_relaxation": {"space_group": "Pbcn", "cell": {"a": 19.113, "b": 10.261, "c": 12.616}, "sites": [["Ba", "4c", 0, 0.1196, 0.25], ["Ba", "8d", 0.2278, 0.2111, 0.6112], ["Tb", "8d", 0.0736, 0.3715, 0.887], ["P", "8d", 0.1027, 0.4954, 0.1397], ["P", "8d", 0.1312, 0.0609, 0.9514], ["S", "8d", 0.0163, 0.3868, 0.1001], ["S", "8d", 0.0316, 0.1175, 0.9142], ["S", "8d", 0.0695, 0.3189, 0.6675], ["S", "8d", 0.1469, 0.0689, 0.1127], ["S", "8d", 0.1503, 0.1181, 0.3945], ["S", "8d", 0.1528, 0.4327, 0.2698], ["S", "8d", 0.1684, 0.4938, 0.5139], ["S", "8d", 0.1929, 0.2058, 0.8854]]}}, "measured": ["The calculation began from the structure of COD 4000674 (Klawitter et al., Chemistry of Materials, 2005, doi:10.1021/cm051860n)."], "notes_on_the_results": {"notes": ["Relaxed Ba₃Tb₂P₄S₁₆: space group Pbcn, 100 atoms in the primitive cell, 24.55 Å³ per atom, 3.70 g/cm³", "Neighbours: Ba1 has 8 S at 3.24 to 3.39 Å [distorted BaS₈ cube]. Ba2 has 9 S at 3.22 to 3.53 Å. Tb has 8 S at 2.75 to 3.01 Å. P1 and P2 have 4 S at 2.02 to 2.09 Å. S1 and S3 have 1 P at 2.07 to 2.08 Å, 2 Tb at 2.82 to 3.01 Å and 1 Ba at 3.28 to 3.34 Å. S2 and S6 have 1 P at 2.02 to 2.06 Å, 1 Tb at 2.75 to 2.91 Å and 1 Ba at 3.24 to 3.36 Å. S4 has 1 P at 2.08 Å and 3 Ba (1 at 3.26, 1 at 3.28 and 1 at 3.30 Å). S5 has 1 P at 2.03 Å and 2 Ba at 3.25 and 3.39 Å. S7 and S8 have 1 P at 2.04 to 2.09 Å, 1 Tb at 2.79 to 2.84 Å and 2 Ba at 3.22 to 3.53 Å. The shortest Ba–P distance is 3.82 Å.", "Formation energy: −1.260 eV per atom, from bcc Ba (space group Im-3m), hcp Tb (space group P6_3/mmc), black P (space group Cmce; measured enthalpies usually start from red P or else from white P, which lies higher) and orthorhombic S₈ (space group Fddd).", "Magnetism: no moments survive from a start with parallel spins. Tb's 4f moment is left out, since its 4f electrons are held in the core.", "Band gap (optB86b-vdW): 2.25 eV, direct, at a point near k = (0, 0, 0.17). The conduction bands are as low at a point near k = (0.02, 0.26, 0.25), to within 0.01 eV. Here k is in the reciprocal axes of the conventional cell."]}, "run_times": {"this_calculation": ["The learned potential PET-OMat, first guess at the structure, which DFT may not use (100 atoms): 12 s on 4 vCPUs (Intel Xeon).", "VASP, optB86b-vdW single point, 2 runs (100 atoms): 23 min (4 k-points, spin-polarised, light settings) and 79 min (12 k-points) on 32 vCPUs (AMD EPYC).", "The learned potential PET-OMat, finite-difference Hessian to precondition DFT's relaxation (100 atoms): 21 s on 4 vCPUs (AMD EPYC).", "VASP, optB86b-vdW relaxation (100 atoms, 4 k-points, 5 steps): 78 min on 32 vCPUs (AMD EPYC).", "VASP, optB86b-vdW single point with band energies (100 atoms, 4 k-points, bands at 65 k-points): 4.1 h on 32 vCPUs (AMD EPYC).", "Together these used 226 vCPU-hours."]}}